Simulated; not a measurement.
{"formula": "BaAuGa2Sn", "space_group": "I4mm", "property": "Mössbauer parameters", "of": {"nucleus": "197Au"}, "method": {"name": "r²SCAN", "program": "dft", "known_error": "Those of linear gold(I) were 11 to 38% too small, and those of square-planar gold(III) up to 1.9 mm/s off, most of all where the measured one is near zero."}, "notes": ["Spin–orbit coupling is left out, which can move the gradients at and beside Au and Sn. In our tests it moved some heavy elements' by next to nothing, and Bi's in Bi₂Se₃ by over half.", "The line was fitted to shifts from −1.47 to +2.45 mm/s, so one outside that range may be further off."], "values": {"sites": {"Au": {"isomer_shift_mm_per_s": null, "quadrupole_splitting_mm_per_s": 0.04}}}, "structure": {"cell": {"a": 4.725, "c": 11.073}, "sites": [["Ba", "2a", 0, 0, 0], ["Au", "2a", 0, 0, 0.3634], ["Ga", "4b", 0, 0.5, 0.2599], ["Sn", "2a", 0, 0, 0.616]], "relaxed_in": "r²SCAN", "starting_structure": "a guess, made by putting other elements into another crystal's structure, and relaxing or resizing it with learned potentials"}, "ground_state": {"method": "r²SCAN", "program": "dft", "energy_above_hull_meV_per_atom": 0, "magnetic_order": "none"}, "notes_on_the_results": {"notes": ["The parameters are for atoms at rest. Velocities are for the γ ray of 77.3 keV. The splitting has the sign of eQVzz, for the ground level's tabulated quadrupole moment Q of +547 mb (Stone, IAEA, INDC(NDS)-0833, 2021).", "At Au the isomer shift comes out as +3.61 mm/s.", "At Au, a coarser mesh of k-points changes the quadrupole splitting by 0.03 mm/s.", "So its gradient, in 10²¹ V/m², isn't given as a value: Vzz = +0.40 along c (towards a neighbouring Sn) and η = 0.", "By Löwdin's projections in the DFT code, Au's d orbitals hold 9.57 electrons, and dxy + dx²−y² − (dxz + dyz)/2 − dz² is −0.03, with z along the axis of Vzz. These counts move charge from anions to cations, so they compare only between sites with like neighbours, and to about 0.03 electron. A positive imbalance makes Vzz more positive, but uneven p orbitals, which aren't counted, often outweigh it.", "The isomer shift is against a source in Pt, from the density at the nucleus by a straight line that is fitted to the measured shifts of 12 sites. It misses those by nearly a fifth of their range, so the shift isn't given as a value."]}, "run_times": {"this_property": ["r²SCAN single point with electric field gradients (5 atoms, 3,200 k-points): 30 s on 4 vCPUs (Intel Xeon).", "r²SCAN single point with electric field gradients on a coarser k-mesh as a check (5 atoms, 1,600 k-points): 20 s on 4 vCPUs (Intel Xeon).", "r²SCAN single point (5 atoms, 864 k-points): 31 s on 4 vCPUs (AMD EPYC).", "Together these used 5.4 vCPU-minutes."]}}